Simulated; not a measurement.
{"formula": "Na2HgSnCl6", "space_group": "R3", "property": "band gap", "method": {"name": "HSE06, without phonons or spin–orbit coupling, but for the values that name the coupling", "program": "dft", "known_error": "In our tests on 31 oxides and halides of Zn, Cd, Ga, In, Ge, Sn or Sb, HSE06's gap was nearly always narrower than the measured one, by 0.55 eV on average."}, "notes": ["HSE06's band edges were sought on its k-mesh, at points where the ground state's bands lie at or near their edges, and where its own levels pointed to a narrower gap. So a place that symmetry doesn't fix is usually taken from those bands, and is only rough.", "The change that spin–orbit coupling makes to the gap is from HSE06 made self-consistent with it.", "Coordinates of k are in the reciprocal axes of the conventional cell."], "values": {"band_gap_eV": 2.58, "gap_type": "indirect", "valence_top_at": "zone-boundary point k = (0, 0.5, 1)", "conduction_bottom_at": "zone-boundary point k = (0.5, 0, 0.5)", "least_direct_gap_eV": 2.96, "least_direct_gap_at": "near k = (0.55, −0.2, 0.78)", "band_gap_with_spin_orbit_eV": 2.56, "least_direct_gap_with_spin_orbit_eV": 2.94}, "structure": {"cell": {"a": 6.928, "c": 18.752}, "sites": [["Na", "3a", 0, 0, 0], ["Na", "3a", 0, 0, 0.4988], ["Hg", "3a", 0, 0, 0.6982], ["Sn", "3a", 0, 0, 0.1984], ["Cl", "9b", 0.023, 0.3458, 0.7632], ["Cl", "9b", 0.0325, 0.6663, 0.2673]], "relaxed_in": "r²SCAN+rVV10", "starting_structure": "a calculated one from the Alexandria database"}, "ground_state": {"method": "r²SCAN+rVV10", "program": "dft", "energy_above_hull_meV_per_atom": 73, "band_gap_eV": 1.94, "band_gap_with_spin_orbit_eV": 1.92, "magnetic_order": "none"}, "run_times": {"this_property": ["HSE06 single point with band energies, 2 runs (10 atoms): 18 s (50 k-points, bands at 3 k-points) and 18 s (16 k-points, bands at 2 k-points) on 16 vCPUs.", "HSE06+SOC single point with band energies (10 atoms, 16 k-points, bands at 2 k-points): 3.0 min on 16 vCPUs (Intel Xeon).", "Together these used 58 vCPU-minutes."]}}